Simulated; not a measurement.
{"formula": "Sc2Ni12Ge7", "space_group": "P-6", "property": "orbital make-up of the electronic states", "method": {"name": "r²SCAN, with Löwdin's projections of the states", "program": "our DFT code", "known_error": "In our tests on 61 crystals, our DFT code and VASP agreed within 0.05 eV on a centre and 1 point on a share nine times in ten, but another choice of orbitals often changes a share by 10 to 60% of itself, and typically moves a centre by 0.1 eV, or by 0.3 for an early metal's d and 0.7 for a metal's p."}, "notes": ["Our DFT code projects the states on free atoms' orbitals, made orthogonal by Löwdin's method, and our own script averages over energy, so counts and shares are approximate.", "A shell's centre is the mean energy of the middle 80% of its filled states, over all its element's atoms, and its marks are the means around their 10% and 90% points. Its count includes its share of the bonds, so a formally empty shell has one too.", "Energies are from the Fermi level, and states are counted down to −12 eV, or −17 for Sc 3d, Ge 4s and Ge 4p. A shell may have gaps between its marks, so its centre is a mean and needn't be a level. Weight in a distant band can pull a mark far out, and the centre too.", "Densities of states are of both spins, and are converged to about 5%, except beside narrow peaks and in dips. Those at the Fermi level are averaged over about 0.1 eV, so beside a steep edge they take in its tail.", "The rest of the states lies in shells that aren't named, such as most elements' outer s, or in no orbital, as between the atoms. Most metals' empty p shells aren't projected on, so their neighbours' counts and shares take in part of that weight.", "The d shell of Sc is wide enough to take in part of the neighbours' states, so its weight in the filled states and at the Fermi level can be too high."], "values": {"filled_shells": {"Sc 3d": {"electrons_per_atom": 1.9, "centre_eV": -2.36, "lower_mark_eV": -7.0, "upper_mark_eV": -0.3}, "Ni 3d": {"electrons_per_atom": 8.9, "centre_eV": -2.16, "lower_mark_eV": -3.9, "upper_mark_eV": -0.9}, "Ge 4s": {"electrons_per_atom": 1.5, "centre_eV": -9.74, "lower_mark_eV": -11.3, "upper_mark_eV": -5.1}, "Ge 4p": {"electrons_per_atom": 3.2, "centre_eV": -4.16, "lower_mark_eV": -6.3, "upper_mark_eV": -1.4}}, "states_at_the_fermi_level_per_eV_per_atom": 0.38, "mean_states_per_eV_per_atom_in_ranges_from_the_fermi_level": {"−1.5 to 0 eV": 1.06, "−0.3 to 0 eV": 0.47, "0 to 0.3 eV": 0.39, "0 to 1.5 eV": 0.4}, "shares_at_the_fermi_level_percent": {"Ni 3d": 56, "Ge 4p": 19, "Sc 3d": 16, "Ge 4s": 2, "the rest": 6}, "states_at_the_fermi_level_per_eV_per_atom_of_its_element": {"Sc 3d": 0.65, "Ni 3d": 0.37, "Ge 4s": 0.027, "Ge 4p": 0.22}}, "structure": {"cell": {"a": 9.341, "c": 3.611}, "sites": [["Sc", "1a", 0, 0, 0], ["Sc", "1d", "1/3", "2/3", 0.5], ["Ni", "3j", 0.1075, 0.3877, 0], ["Ni", "3j", 0.3867, 0.2113, 0], ["Ni", "3k", 0.0459, 0.7624, 0.5], ["Ni", "3k", 0.5429, 0.1172, 0.5], ["Ge", "1e", "2/3", "1/3", 0], ["Ge", "3j", 0.0738, 0.6139, 0], ["Ge", "3k", 0.254, 0.0387, 0.5]], "relaxed_in": "r²SCAN", "starting_structure": "a calculated one from the Alexandria database"}, "ground_state": {"method": "r²SCAN", "program": "our DFT code", "energy_above_hull_meV_per_atom": 0, "magnetic_order": "none"}, "notes_on_the_results": {"notes": ["Within 1.5 eV of the Fermi level the density of states, per eV and atom and averaged over about 0.1 eV, is highest (2.96) at the lower end of that range. Within 1.5 eV of the Fermi level it is lowest (0.26) at the upper end of that range."]}, "run_times": {"this_property": ["Our DFT code, r²SCAN single point with density of states (21 atoms, 250 k-points, 1,152-point k-mesh for the density of states): 97 s on 16 vCPUs (AMD EPYC)."]}}